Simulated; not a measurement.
{"formula": "SnS", "space_group": "I4/m", "property": "band gap", "method": {"name": "HSE06, without phonons or spin–orbit coupling, but for the values that name the coupling", "program": "dft", "known_error": "In our tests on 150 semiconductors to which it gave 1 to 4 eV, HSE06 missed the measured gap by 0.3 eV on average, and was up to about 1 eV too narrow in ionic ones."}, "notes": ["HSE06's band edges were sought on its k-mesh, at points where the ground state's bands lie at or near their edges, and where its own levels pointed to a narrower gap. So a place that symmetry doesn't fix is usually taken from those bands, and is only rough.", "The change that spin–orbit coupling makes to the gap is from HSE06 made self-consistent with it.", "Coordinates of k are in the reciprocal axes of the conventional cell."], "values": {"band_gap_eV": 1.32, "gap_type": "indirect", "valence_top_at": "Γ", "conduction_bottom_at": "near k = (0.4, 0.14, 0.41)", "least_direct_gap_eV": 1.92, "least_direct_gap_at": "near k = (0.39, 0.1, 0.34)", "band_gap_with_spin_orbit_eV": 1.31, "least_direct_gap_with_spin_orbit_eV": 1.78}, "measured": ["Measured on SnS (orthorhombic, Pnma): band gap 1.07 eV (ceramic).", "Measured on SnS (herzenbergite, Pnma): band gap 1.1 eV (indirect).", "Measured on SnS (orthorhombic distorted rocksalt): band gap 1.1 eV.", "Measured on SnS (orthorhombic alpha, Pnma): smallest direct gap 1.5 eV.", "Measured on SnS (orthorhombic, Pnma): smallest direct gap 1.3 eV.", "Measured on SnS (alpha-SnS, orthorhombic Pnma): smallest direct gap 1.39 eV (single crystal, 27 K, spectroscopic ellipsometry)."], "structure": {"cell": {"a": 11.189, "c": 3.728}, "sites": [["Sn", "8h", 0.1028, 0.2187, 0], ["S", "8h", 0.1359, 0.6634, 0]], "relaxed_in": "r²SCAN+rVV10", "starting_structure": "a calculated one from the Alexandria database"}, "ground_state": {"method": "r²SCAN+rVV10", "program": "dft", "energy_above_hull_meV_per_atom": 112, "band_gap_eV": 0.99, "band_gap_with_spin_orbit_eV": 0.98, "magnetic_order": "none"}, "notes_on_the_results": {"notes": ["The remaining notes are on the crystal's structure and ground state.", "The crystal lies 112 meV per atom above another structure of this formula, a measured one (COD 8104281) in space group Pnma."]}, "run_times": {"this_property": ["HSE06 single point with band energies, 2 runs (8 atoms): 12 s (24 k-points, bands at 2 k-points) and 14 s (81 k-points, bands at 6 k-points) on 16 vCPUs (AMD EPYC).", "HSE06+SOC single point with band energies (8 atoms, 24 k-points, bands at 2 k-points): 68 s on 16 vCPUs (AMD EPYC).", "Together these used 25 vCPU-minutes."]}}